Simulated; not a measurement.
{"formula": "Zn8TeSe7", "space_group": "F-43m", "property": "point defect", "of": {"defect": "F on Te's site"}, "method": {"name": "HSE06 supercell at one k-point, with the atoms relaxed from where r²SCAN left them after a search in PBEsol, and corrected for its size, with r²SCAN's changes of energy in a larger supercell of 128 atoms", "program": "VASP 6.6.1, with our DFT code for the band gap and the permittivities, and pydefect 0.10.1 for the correction", "known_error": "Twenty donors' levels were 0.13 eV from measured ones on average, but the eight deeper than 0.1 eV were 0.3 off and the worst 1.2; those tests had no larger supercell and no relaxation in the hybrid."}, "notes": ["Charges from +1 to −1 were calculated, in a supercell of 64 atoms whose images lie 11.4 Å apart. There, at one mean-value k-point, away from Γ, VASP relaxed ten defect structures with PBEsol, and then, with r²SCAN, the best at each charge that the defect held. A relaxation stops, often at its first step in the second functional, once it is predicted to gain under 4 meV more in the first or 8 meV in the second, and that gain is counted. One that runs out of steps may have up to 50 meV left. The size correction (after Kumagai and Oba) uses a static permittivity of 9.7.", "Only the nearest neighbours are listed, so longer bonds may be left out.", "The remaining notes are on the crystal's structure and ground state.", "The gap in r²SCAN is typically 20 to 30% too narrow, by our tests.", "With spin–orbit coupling a gap in r²SCAN is usually too narrow, so it needn't be nearer the real one than the gap without."], "values": {"host_band_gap_eV": 2.12, "stable_charges": [1, -1], "transition_levels": [{"charges": "+1/-1", "above_valence_band_eV": 1.9, "below_conduction_band_eV": 0.23}]}, "structure": {"cell": {"a": 11.449}, "sites": [["Zn", "16e", 0.1299, 0.1299, 0.1299], ["Zn", "16e", 0.6247, 0.6247, 0.6247], ["Te", "4a", 0, 0, 0], ["Se", "4b", 0.5, 0.5, 0.5], ["Se", "24g", 0.5005, 0.25, 0.25]], "relaxed_in": "r²SCAN", "starting_structure": "an ordered model of a disordered alloy, made by putting other elements into a structure from the Materials Project or the Crystallography Open Database and relaxing it with the learned potential PET-OMat"}, "ground_state": {"method": "r²SCAN", "program": "our DFT code", "energy_above_hull_meV_per_atom": 13, "magnetic_order": "none"}, "notes_on_the_results": {"notes": ["VASP then relaxed the perfect cell and three of the defect's structures in HSE06, on the same lattice. The perfect cell's atoms hardly moved. The valence-band top is the perfect cell's highest level, moved by r²SCAN's step from its k-point to the true top, and the gap of 2.1 eV is HSE06's by our DFT code. These values leave out spin–orbit coupling, which narrows the ground state's gap by 0.16 eV.", "With r²SCAN, VASP also relaxed the states that are stable or nearly so in a larger supercell, of 128 atoms whose images lie 16.2 Å apart, and corrected them likewise. That changed their energies by +0.02 eV at +1, −0.05 eV at 0 and −0.06 eV at −1. HSE06 wasn't run in that cell, and its energies at those charges are given the same changes.", "As the Fermi level rises through the gap, the defect's charge goes from +1 to −1. (+1/−1) lies 1.90 eV above the valence-band top and 0.23 eV below the conduction-band bottom. It takes more than one electron at once (negative U), and there the charge 0 lies 0.21 eV higher by a hydrogen-like estimate.", "Counting from the valence-band top, the study from r²SCAN's energies, in the same gap, has (+1/−1) at 1.76 eV.", "At a charge of +1, it has 2 Zn at 2.03 Å, where Te had 4 Zn at 2.58 Å, and lies 0.6 Å off the site. At a charge of −1, it has 3 Zn at 1.99 to 2.77 Å, where Te had 4 Zn at 2.58 Å, and lies 1.1 Å off the site, and 2 Zn atoms have moved 0.8 to 1.0 Å towards the defect's site.", "The defect's own relaxation in HSE06 gained 0.01 eV at +1, 0.04 eV at 0 and 0.01 eV at −1."]}, "run_times": {"this_property": ["Our DFT code, r²SCAN single point (16 atoms, 3×3×3 k-mesh): 9 s on 4 vCPUs (Intel Xeon 6975P-C).", "Our DFT code, HSE06 single point with band energies (16 atoms, 3×3×3 k-mesh, bands at 1 k-point): 46 s on 16 vCPUs (AMD EPYC).", "Our DFT code, r²SCAN single point with band energies (16 atoms, 4×4×4 k-mesh, bands at 4 k-points): 11 s on 4 vCPUs (AMD EPYC).", "Our DFT code, r²SCAN DFPT Γ-point phonons, permittivity and Born charges with their ground state (16 atoms, 4×4×4 k-mesh, 4×4×4 k-mesh for the density and further k-points of its own for the field's response): 81 s on 16 vCPUs (AMD EPYC).", "pydefect, finite-size charge corrections, 13 runs: 2 to 3 s each on 4 vCPUs (AMD EPYC), summing to 29 s.", "Its runs, timed or not, include those on the perfect crystal, and the semilocal search for the defect's structures."]}}